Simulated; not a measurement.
{"formula": "PrHo3S6", "space_group": "P2_1/m", "property": "point defect", "of": {"defect": "Zr on Pr's site"}, "method": {"name": "HSE06 supercell at one k-point, with the atoms held where r²SCAN left them after a search in PBEsol, and corrected for its size", "program": "VASP 6.6.1, with our DFT code for the band gap and the permittivities, and pydefect 0.10.1 for the correction"}, "notes": ["Charges from +2 to −1 were calculated, in a supercell of 60 atoms whose images lie 11.0 Å apart. There, at one mean-value k-point, away from Γ, VASP relaxed twelve defect structures with PBEsol, and then, with r²SCAN, the best at each charge that the defect held. A relaxation stops, often at its first step in the second functional, once it is predicted to gain under 4 meV more in the first or 8 meV in the second, and that gain is counted. One that runs out of steps may have up to 50 meV left. The size correction (after Kumagai and Oba) uses a static permittivity of 14.3 to 17.0 by axis.", "Only the nearest neighbours are listed, so longer bonds may be left out.", "The remaining notes are on the crystal's structure and ground state.", "Pr and Ho are calculated as trivalent, with their 4f electrons held in the core, so those moments and levels are left out. Their PAW files are pslibrary's, regenerated with an added f projector that was set by agreement with VASP.", "The gap in r²SCAN is typically 20 to 30% too narrow, by our tests."], "caution": "Some of these results are doubtful; see the notes after them.", "values": {"host_band_gap_eV": 1.79, "stable_charges": [1, 0], "further_charges_may_be_stable": true, "transition_levels": [{"charges": "+1/0", "above_valence_band_eV": null, "below_conduction_band_eV": null}]}, "structure": {"cell": {"a": 11.043, "b": 3.979, "c": 11.321, "beta": 108.8}, "sites": [["Pr", "2e", 0.0497, 0.25, 0.1954], ["Ho", "2e", 0.1615, 0.25, 0.5871], ["Ho", "2e", 0.4421, 0.25, 0.3328], ["Ho", "2e", 0.6797, 0.25, 0.0019], ["S", "2e", 0.1195, 0.25, 0.9635], ["S", "2e", 0.3943, 0.25, 0.558], ["S", "2e", 0.4778, 0.25, 0.1115], ["S", "2e", 0.7332, 0.25, 0.7715], ["S", "2e", 0.8024, 0.25, 0.2514], ["S", "2e", 0.918, 0.25, 0.5928]], "relaxed_in": "r²SCAN", "starting_structure": "a calculated one from the Materials Project"}, "ground_state": {"method": "r²SCAN", "program": "our DFT code", "energy_above_hull_meV_per_atom": 0, "magnetic_order_without_4f_moments": "none"}, "notes_on_the_results": {"notes": ["VASP then ran HSE06 on four of the defect's structures and on the perfect cell, with the atoms held. Those are the states that were stable in r²SCAN or might become so, with any other spin that lay lowest in PBEsol but that neither of the two could hold, and the hybrid hasn't tested any other charge. The valence-band top is the perfect cell's highest level, moved by r²SCAN's step from its k-point to the true top, and the gap of 1.8 eV is HSE06's by our DFT code. The 4f electrons of Pr and Ho are held in the core, so any band edge, level or trapping that they would bring is left out.", "As the Fermi level rises through the gap, the defect's charge goes from +1 to 0. (+1/0) isn't settled: at a charge of 0, the study in r²SCAN, with self-interaction taken out, traps its electron, and the hybrid binds it less than that study does, and by under 0.6 eV if at all, on a structure from that study. It isn't known whether the defect can turn negative.", "Counting from the valence-band top, the study from r²SCAN's energies, in the same gap, has (+1/0) at 1.48 eV. That study's energy at a charge of 0 isn't plain r²SCAN's, whose self-interaction tends to spread a carrier. The trapped electron's energy is taken from its orbital, as calculated in the same structure without that carrier.", "At a charge of +1, it has 8 S at 2.61 to 3.01 Å, where Pr had 8 S at 2.92 to 3.05 Å.", "With self-interaction taken out, the study in r²SCAN traps an electron 0.31 eV from the conduction-band bottom, at a charge of 0. Methods can differ by half an eV or more on such a carrier, even on one structure.", "Where Zr has a partly filled d or f shell, its levels are less sure, since its structures and spins come from semilocal functionals, and a hybrid too can misplace such a shell. At a charge of −1 the extra electrons spread widely from each of the search's usual starting structures that settled in PBEsol, whose conduction band lies too low. So four distorted starting structures were relaxed again at a k-point where that band lies 0.63 eV higher. None gave a settled structure with those electrons localised in the gap. A DX centre isn't ruled out.", "These further numbers aren't settled. A state at a charge of 0 isn't counted, since a carrier is bound less than in r²SCAN with its self-interaction taken out. If it is counted, then by HSE06's own states, at +2, +1 and 0, (+1/0) lies 0.19 eV below the conduction-band bottom.", "No starting structure put a second electron into the first one's distortion, so a state with two may lie lower than any here, which would deepen its level or add one."], "on_the_method": {"known_error": "Twenty donors' levels were 0.13 eV from measured ones on average, but the eight deeper than 0.1 eV were 0.3 off and the worst 1.2."}}, "run_times": {"this_property": ["Our DFT code, r²SCAN single point (20 atoms, 20 k-points): 22 s on 4 vCPUs (Intel Xeon).", "Our DFT code, HSE06 single point (20 atoms, 36 k-points): 8.8 min on 32 vCPUs (Intel Xeon).", "Our DFT code, r²SCAN single point with band energies (20 atoms, 48 k-points, bands at 4 k-points): 11 s on 16 vCPUs (Intel Xeon).", "Our DFT code, r²SCAN DFPT Γ-point phonons, permittivity and Born charges with their ground state (20 atoms, 48 k-points, 336-point k-mesh for the field's response in a reduced basis): 14 min on 16 vCPUs (AMD EPYC).", "pydefect, finite-size charge corrections, 22 runs: 2 to 3 s each on 4 vCPUs (AMD EPYC), summing to 50 s.", "Its runs, timed or not, include those on the perfect crystal, and the semilocal search for the defect's structures."]}}